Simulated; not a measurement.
{"title": "In(CH₃)₃(g) → In(CH₃)₂* + CH₃*, at two bonded surface atoms (bare In and bare Sb) on InSb(110)", "sort": "dissociative adsorption", "process": "epitaxy on InSb from the vapour, or its doping, pretreatment or contamination", "equation": "In(CH₃)₃(g) → In(CH₃)₂* + CH₃*", "surface": "InSb(110): unreconstructed, and the face of cleavage rather than the usual one of growth. It is clean. The site is two bonded surface atoms (In and Sb), which are bare. In the equation, * marks a group on the surface.", "molecules": ["trimethylindium"], "series": [{"series": "dissociative adsorption, as the crystal changes (reaction: In(CH₃)₃(g) → In(CH₃)₂* + CH₃*; face: (110); cover of the other sites: none; site: two bonded surface atoms)", "what_changes": "the crystal", "here": "InSb, at two bonded surface atoms (bare In and bare Sb)"}, {"series": "dissociative adsorption, as the reaction changes (crystal: InSb; face: (110); cover of the other sites: none; at two bonded surface atoms (bare In and bare Sb))", "what_changes": "the reaction", "here": "In(CH₃)₃(g) → In(CH₃)₂* + CH₃*"}], "method": {"slab": "The slab has 5 atomic layers, and was built at the bulk's r²SCAN+rVV10 lattice constants. Its lowest layer is held, as is the underside's ending of H. The top's reconstruction and cover were chosen, and weren't tested against others. For this record DFT relaxed all but the 24 held atoms of the slab's 72 (In₃₀Sb₃₀H₁₂), in a periodic cell of 13.83 by 13.04 Å at 90° (1.80 nm²) that is 30 Å high.", "dft": "Plane-wave PAW DFT in our DFT code, with a cutoff of 510 eV (around which the plane waves fade out), a 2×2 mesh of k-points shifted from Γ by 0.5 and 0.5 of a step, Gaussian smearing of 0.02 eV and a dipole correction. Each gas is one molecule in a box, at the same cutoff. Structures were converged on r²SCAN+rVV10's own forces, to 0.03 eV/Å unless a doubt says otherwise, by our optimiser, in which a learned potential only chooses the next point. Each energy is then a single point with a search for lower electronic states, magnetic ones included. The values in HSE06-D3(BJ), rev-vdW-DF2, RPBE and ωB97M-V are such single points on r²SCAN+rVV10's structures, and not those methods' own minima or saddles. RPBE has no dispersion term, so can put a state that dispersion binds, as it does a large adsorbed molecule, far too high.", "search": "Paths were searched with the potential PET-MAD (PET-MAD-S 1.6, learned from r²SCAN without spin), with D3(BJ) added. From 2 choices of reacting atoms it relaxed 100 poses with the bonds half made, tried to climb from 16 of them to saddles, and drove the bonds from 10 other starts, and found 12 paths, repeats included. The choices were of these sorts: In(CH₃)₂ goes to the In atom and CH₃ to the Sb atom; In(CH₃)₂ goes to the Sb atom and CH₃ to the In atom. One of the lowest paths was then tried in DFT. A lower path, or another reaction altogether, may exist. Any barrier between the gas and the path's start wasn't searched for in DFT.", "zero_point_terms": "They are harmonic, from the vibrations of 19 atoms at and around the reacting bonds, with all the others held. Each is for r²SCAN+rVV10's own states, and needn't suit a method whose value is between others.", "warnings": "The optimiser's points go through the program's interface for dynamics, which can warn of a trajectory's energy whenever the search jumps to an unrelated structure. A real change of electronic state at a given structure shows against its single point, and is then listed as a doubt."}, "known_errors": ["This sort of step missed our check against measurements. Against 3 measured activation energies of hydrides' and HCl's sticking on Si(001) and Ge(001), with zero-point terms added and the lowest of our mechanisms for each, r²SCAN+rVV10 was off by 0.33 eV on average (98% of their mean size), and too low in each. On the same structures the error was 0.26 eV (77%) in HSE06-D3(BJ), 0.21 eV (62%) in rev-vdW-DF2, 0.19 eV (57%) in RPBE. An apparent activation energy of sticking is only a rough measure of the saddle's energy from the gas.", "In 94 random steps of this kind, a second search with two to four times the tries found a path more than 0.1 eV lower, or one with no barrier, in 6, where barriers averaged 1.0 eV. Six slower ones hadn't ended, and neither search can find a mechanism that wasn't among its routes.", "On our structures, mostly of non-metals, VASP's single points repeated 133 of r²SCAN+rVV10's barriers to 0.008 eV on average (1% of their mean size), and 159 reaction energies to 0.012 eV (1%). A finer k-mesh moved such values by under 0.01 eV on average (under 1%), and by 0.17 eV at most.", "Energies are electronic ones, extrapolated to no smearing, with no zero-point, thermal or entropy terms and no spin–orbit coupling. They hold for this slab and coverage, and the slab's size wasn't varied for this case."], "reacting_bonds": {"site_and_mechanism": "In(CH₃)₂ goes to the Sb atom and CH₃ to the In atom", "bonds_to_form": ["In73–Sb4", "C74–In8"], "bonds_to_break": ["In73–C74"]}, "outcome": "No barrier was found along this path. DFT followed it downhill to the reacted state. It starts 0.32 eV below the reactants apart, with the gas's nearest atom 3.4 Å from one of the surface's. That took a rough scan of the bonds' lengths out of a shallow minimum, which rose by no more than 0.02 eV. The gas can also stay whole, as the adsorbed complex, and the barrier from that is unknown.", "values": [{"quantity": "barrier from the path's start to its end", "definition": "No saddle was found, in r²SCAN+rVV10. The other methods didn't test that.", "eV": {"r²SCAN+rVV10": 0.0}}, {"quantity": "adsorption energy", "definition": "The energy of the adsorbed complex less that of the reactants apart. It's negative where the gas binds, before it reacts. Only places near the reacting sites were searched.", "eV": {"r²SCAN+rVV10": -0.86, "HSE06-D3(BJ)": -0.97, "rev-vdW-DF2": -0.6, "RPBE": 0.3, "ωB97M-V": -0.84}, "agreement": "The slab's 4 methods with dispersion agree on the sign, and span 0.37 eV, or 43% of r²SCAN+rVV10's value. RPBE, without dispersion, has the opposite sign to r²SCAN+rVV10.", "zero_point_term_to_add_eV": {"r²SCAN+rVV10": 0.05}}, {"quantity": "reaction energy", "definition": "The energy of the path's end less that of the reactants apart. It's negative where the step releases energy. The product is the minimum in which this path ends, and may not be the lowest.", "eV": {"r²SCAN+rVV10": -1.34, "HSE06-D3(BJ)": -1.59, "rev-vdW-DF2": -1.08, "RPBE": -0.11, "ωB97M-V": -1.45}, "agreement": "The slab's 4 methods with dispersion agree on the sign, and span 0.51 eV, or 38% of r²SCAN+rVV10's value. RPBE, without dispersion, has the same sign as r²SCAN+rVV10.", "zero_point_term_to_add_eV": {"r²SCAN+rVV10": 0.04}}], "states": {"about": "All of these are r²SCAN+rVV10's, unless a key names another method. An atom's number is its place in the cell, and a bonded neighbour is any atom within about 1.3 times the sum of the covalent radii, which at a saddle can be a mere contact. Energies count from the surface before the step, with any arriving gas far away. A slab's gap and edges are those of the whole thin slab at its k-points, surface states and underside included, so they aren't the material's own. Those points omit Γ, so they can overstate even the slab's gap, and serve only to compare states. Where a molecule has no bound empty level, its LUMO is a state of its box. The dipole is the whole cell's, and is positive where its positive end is on top.", "in_order": [{"state": "the surface before the step", "is": "a minimum", "bonded_neighbours_Å": {"Sb4": "In7 2.81, In8 2.81, In16 2.84", "In8": "Sb20 2.80, Sb5 2.81, Sb4 2.81"}, "bader_charges_e": {"Sb4": -0.42, "In8": 0.47}, "gap_eV": {"r²SCAN+rVV10": 1.45, "HSE06-D3(BJ)": 1.76}, "band_edges_from_the_vacuum_eV": {"r²SCAN+rVV10": {"highest_filled": -5.04, "lowest_empty": -3.59}, "HSE06-D3(BJ)": {"highest_filled": -5.16, "lowest_empty": -3.4}}, "dipole_e_Å": 0.25}, {"state": "the arriving gas", "is": "a molecule of InC₃H₉", "lengths_Å": {"In73–C74": 2.17}, "bonded_neighbours_Å": {"In73": "C82 2.17, C78 2.17, C74 2.17", "C74": "H76 1.09, H77 1.09, H75 1.09, In73 2.17"}, "bader_charges_e": {"In73": 1.23, "C74": -0.38}, "homo_lumo_gap_eV": {"r²SCAN+rVV10": 4.76, "HSE06-D3(BJ)": 5.4}}, {"state": "the adsorbed complex", "is": "a minimum off the path, the lowest that was found with the gas whole, which may lie at another site", "energy_eV": -0.86, "lengths_Å": {"In73–C74": 2.47, "In73–Sb4": 2.99, "C74–In8": 2.4}, "bonded_neighbours_Å": {"Sb4": "In7 2.81, In16 2.84, In8 2.93, In73 2.99", "In8": "C74 2.40, Sb20 2.81, Sb5 2.84, Sb4 2.93, In73 3.08", "In73": "C78 2.15, C82 2.15, C74 2.47, Sb4 2.99, In8 3.08", "C74": "H77 1.09, H76 1.10, H75 1.10, In8 2.40, In73 2.47"}, "bader_charges_e": {"Sb4": -0.6, "In8": 0.61, "In73": 1.17, "C74": -0.5, "sum over the atoms from the gas": -0.01}, "gap_eV": {"r²SCAN+rVV10": 1.48, "HSE06-D3(BJ)": 1.79}, "dipole_e_Å": 0.55, "other_bonds_since_the_reactants": "In8–In73 formed"}, {"state": "the path's start", "is": "no minimum, but the point from which DFT's free relaxation began, as the potential's search placed it", "energy_eV": -0.32, "lengths_Å": {"In73–Sb4": 4.42, "C74–In8": 3.81, "In73–C74": 2.18}}, {"state": "the path's end", "is": "a minimum", "energy_eV": -1.34, "lengths_Å": {"In73–Sb4": 2.8, "C74–In8": 2.18, "In73–C74": 5.74}, "bonded_neighbours_Å": {"Sb4": "In73 2.80, In7 2.82, In16 2.85, In8 2.95", "In8": "C74 2.18, Sb5 2.83, Sb20 2.84, Sb4 2.95", "In73": "C82 2.17, C78 2.17, Sb4 2.80", "C74": "H77 1.09, H75 1.09, H76 1.09, In8 2.18"}, "bader_charges_e": {"Sb4": -0.6, "In8": 0.76, "In73": 1.02, "C74": -0.36, "sum over the atoms from the gas": -0.13}, "gap_eV": {"r²SCAN+rVV10": 1.5, "HSE06-D3(BJ)": 1.81}, "dipole_e_Å": 0.5}]}, "structures": {"about": "Positions in Å of the reacting groups and the atoms that hold them, with the vacuum along +z. The slab is periodic in its plane, so two bonded atoms may be printed a cell apart. The minima and saddles are r²SCAN+rVV10's.", "the path's start": "Sb4 2.35 4.60 16.99; Sb5 6.96 4.54 16.95; In7 0.03 5.95 16.14; In8 4.67 5.98 16.18; In16 2.34 3.22 14.48; Sb20 4.64 8.08 14.33; In73 3.90 6.40 20.71; C74 5.23 7.68 19.55; H75 5.62 8.43 20.25; H76 6.08 7.13 19.15; H77 4.72 8.21 18.75; C78 4.70 4.65 21.72; H79 4.99 4.95 22.73; H80 3.95 3.87 21.81; H81 5.58 4.26 21.21; C82 1.88 7.08 21.09; H83 1.21 6.76 20.29; H84 1.50 6.68 22.03; H85 1.85 8.17 21.13", "the path's end": "Sb4 2.37 4.84 16.58; Sb5 6.91 4.50 16.97; In7 -0.17 5.94 16.09; In8 4.85 6.43 16.75; In16 2.33 3.18 14.26; Sb20 4.63 7.98 14.38; In73 2.18 2.46 18.03; C74 4.54 7.67 18.51; H75 4.51 7.05 19.41; H76 5.37 8.38 18.60; H77 3.61 8.22 18.41; C78 4.10 1.66 18.65; H79 4.45 2.21 19.53; H80 4.02 0.61 18.91; H81 4.85 1.82 17.87; C82 0.26 1.64 18.59; H83 -0.10 2.16 19.48; H84 -0.48 1.80 17.80; H85 0.35 0.58 18.82"}, "run_times": ["relaxations with the learned potential PET-MAD and D3(BJ) (72 atoms): 26 s on 8 vCPUs (AMD EPYC).", "search for the step's paths with the learned potential PET-MAD and D3(BJ) (85 atoms): 1,285 s on 16 vCPUs (AMD EPYC).", "r²SCAN+rVV10 relaxation in our DFT code, with the learned potential PET-MAD choosing the steps, 2 runs (72 to 85 atoms): 70 to 328 s each on 16 vCPUs (AMD EPYC).", "r²SCAN+rVV10 single point in our DFT code, with a search for lower electronic states, 4 runs (72 to 85 atoms): 183 to 322 s each on 16 vCPUs (AMD EPYC, AMD EPYC 9755, Intel Xeon).", "r²SCAN+rVV10 relaxation of a molecule in our DFT code, with the learned potential PET-MAD choosing the steps (13 atoms): 17 s on 8 vCPUs (AMD EPYC).", "r²SCAN+rVV10 single point of a molecule in our DFT code, with a search for lower electronic states (13 atoms): 26 s on 8 vCPUs (AMD EPYC).", "r²SCAN+rVV10 search for saddles and their ends in our DFT code, with the learned potential PET-MAD choosing the steps (85 atoms): 1,957 s on 16 vCPUs (AMD EPYC).", "rev-vdW-DF2 single point of a molecule in our DFT code, with a search for lower electronic states (13 atoms): 21 s on 8 vCPUs (AMD EPYC).", "RPBE single point of a molecule in our DFT code, with a search for lower electronic states (13 atoms): 12 s on 8 vCPUs (AMD EPYC).", "HSE06-D3(BJ) single point of a molecule in our DFT code, with a search for lower electronic states (13 atoms): 28 s on 8 vCPUs (AMD EPYC).", "ωB97M-V single point of a molecule in our DFT code, with a search for lower electronic states (13 atoms): 71 s on 8 vCPUs (AMD EPYC).", "rev-vdW-DF2 single point in our DFT code, with a search for lower electronic states (72 atoms): 136 s on 16 vCPUs (AMD EPYC).", "RPBE single point in our DFT code, with a search for lower electronic states (72 atoms): 87 s on 16 vCPUs (AMD EPYC).", "HSE06-D3(BJ) single point in our DFT code, with a search for lower electronic states (72 atoms): 42 s on one H100.", "ωB97M-V single point in our DFT code, with a search for lower electronic states (72 atoms): 106 s on one H100.", "rev-vdW-DF2 single points on 2 structures in our DFT code, with a search for lower electronic states (85 atoms): 518 s on 16 vCPUs (Intel Xeon).", "RPBE single points on 2 structures in our DFT code, with a search for lower electronic states (85 atoms): 226 s on 16 vCPUs (AMD EPYC).", "HSE06-D3(BJ) single points on 2 structures in our DFT code, with a search for lower electronic states (85 atoms): 57 s on one H100.", "ωB97M-V single points on 2 structures in our DFT code, with a search for lower electronic states (85 atoms): 247 s on one H100.", "r²SCAN+rVV10 force constants by finite differences in our DFT code, 3 runs (72 to 85 atoms): 826 to 9,554 s each on 16 vCPUs (AMD EPYC, Intel Xeon).", "r²SCAN+rVV10 force constants by finite differences in our DFT code (13 atoms): 400 s on 8 vCPUs (AMD EPYC)."]}